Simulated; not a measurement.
{"formula": "La2Pt5Al3", "space_group": "Ibam", "property": "plasma frequency and Fermi velocity", "method": {"name": "r²SCAN", "program": "The DFT code and BoltzTraP2 26.3.1", "known_error": "In our tests on 28 metals, its plasma frequencies missed the measured ones by 13% in the median and were mostly too high, most of all in the magnets Fe and FeSn, at 1.7 and 2.6 times the measured."}, "notes": ["BoltzTraP2 interpolated the bands from 13200 irreducible k-points. The sums over the Fermi surface are at 300 K, without spin–orbit coupling. The plasma frequency is Drude's, unscreened. All electrons are taken to have one mean free path λ, which isn't calculated. Correlations that make electrons heavier are left out."], "structure": {"cell": {"a": 9.892, "b": 13.325, "c": 5.914}, "sites": [["La", "8j", 0.2623, 0.1362, 0], ["Pt", "4a", 0, 0, 0.25], ["Pt", "8g", 0, 0.2227, 0.25], ["Pt", "8j", 0.1183, 0.3761, 0], ["Al", "4b", 0.5, 0, 0.25], ["Al", "8j", 0.1355, 0.8896, 0]], "relaxed_in": "r²SCAN", "starting_structure": "a calculated one from the Alexandria database"}, "values": {"plasma_frequency_eV": 2.67, "rms_fermi_velocity_1e5_m_per_s": 3.12, "resistivity_times_mean_free_path_1e-16_ohm_m2": 23.8, "lowest_plasma_frequency_eV": 2.47, "highest_plasma_frequency_eV": 2.87, "resistivity_times_mean_free_path_along_best_axis_1e-16_ohm_m2": 20.2, "resistivity_times_mean_free_path_along_worst_axis_1e-16_ohm_m2": 30.4}, "ground_state": {"method": "r²SCAN", "program": "dft", "energy_above_hull_meV_per_atom": 60, "magnetic_order": "none"}, "notes_on_the_results": {"notes": ["The plasma frequency is 2.87 eV along b, 2.66 along c and 2.47 along a, with a root mean square of 2.67. On their own k-mesh, these sums have 0.55 states per eV and atom at the Fermi level.", "The resistivity times λ is 20.2 × 10⁻¹⁶ Ω m² along b, 22.8 along c and 30.4 along a, with a harmonic mean of 23.8."]}, "run_times": {"this_property": ["r²SCAN single point with band energies, 39 runs (20 atoms, 135 k-points): from 11 s (bands at 38 k-points) to 3.6 min (bands at 694 k-points) on 16 vCPUs, summing to 67 min.", "BoltzTraP2, band interpolation and Boltzmann transport, 5 runs (20 atoms, 10 bands): from 4 s (38 irreducible k-points) to 15 s (1,719 irreducible k-points) on 4 vCPUs (Intel Xeon), summing to 35 s.", "BoltzTraP2, band interpolation and Boltzmann transport, 2 runs (20 atoms, 10 bands): 87 s (4,858 irreducible k-points) and 11 min (13,200 irreducible k-points) on 32 vCPUs.", "Together these used 25 vCPU-hours."]}}